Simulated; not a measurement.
{"formula": "Ba3CaF8", "space_group": "I4/mmm", "property": "infrared spectrum", "method": {"name": "r²SCAN, from the harmonic vibrations at Γ and the Born charges", "program": "dft", "known_error": "In our tests of r²SCAN on 200 measured infrared and Raman lines of 41 crystals, half of the frequencies were within 1.6% and nine in ten within 7%, soft ones worst, but no intensity was compared with a measurement."}, "notes": ["By symmetry, the optical modes are 2A1g + 2B1g + 2B2g + 4Eg, seen in Raman spectra alone; 4A2u + 5Eu, seen in infrared spectra alone; and A1u + A2g + 2B1u + B2u, seen in neither.", "Only a few kinds of bond are examined in naming a mode's motion, so it may also stretch others.", "The lines are at their harmonic, transverse frequencies. Stability away from Γ wasn't calculated. Intensities are areas, averaged over directions and for a mole of the formula as it's written. A relative one has the largest as 100, and is null where symmetry forbids the line. Brackets give the direction of the field that is absorbed. Only the main shares of the kinetic energy are given.", "The remaining notes are on the crystal's structure and ground state.", "The gap of a halide in r²SCAN is typically 25 to 35% too narrow, by our tests."], "values": {"infrared_active_lines": 9, "strongest_line_cm-1": 189, "its_intensity_km_per_mol": 1059, "total_intensity_km_per_mol": 2828, "highest_polar_longitudinal_frequency_cm-1": 371, "lines": [{"frequency_cm-1": 100, "symmetry": "B1u", "relative_intensity": null, "raman_active": false, "kinetic_energy": "F 100%", "motion": "stretches Ca–F"}, {"frequency_cm-1": 101, "symmetry": "B1g", "relative_intensity": null, "raman_active": true, "kinetic_energy": "Ba 98%"}, {"frequency_cm-1": 102, "symmetry": "Eu (⊥ c)", "relative_intensity": 0, "raman_active": false, "kinetic_energy": "Ba 93%"}, {"frequency_cm-1": 121, "symmetry": "A2u (∥ c)", "relative_intensity": 0, "raman_active": false, "kinetic_energy": "Ba 81%"}, {"frequency_cm-1": 126, "symmetry": "Eg", "relative_intensity": null, "raman_active": true, "kinetic_energy": "Ba 83%, F 17%"}, {"frequency_cm-1": 144, "symmetry": "B2g", "relative_intensity": null, "raman_active": true, "kinetic_energy": "F 100%", "motion": "stretches Ca–F"}, {"frequency_cm-1": 154, "symmetry": "B1u", "relative_intensity": null, "raman_active": false, "kinetic_energy": "F 100%"}, {"frequency_cm-1": 167, "symmetry": "Eg", "relative_intensity": null, "raman_active": true, "kinetic_energy": "F 88%"}, {"frequency_cm-1": 176, "symmetry": "A2g", "relative_intensity": null, "raman_active": false, "kinetic_energy": "F 100%"}, {"frequency_cm-1": 178, "symmetry": "Eu (⊥ c)", "relative_intensity": 54, "raman_active": false, "kinetic_energy": "F 41%, Ba 33%, Ca 25%"}, {"frequency_cm-1": 186, "symmetry": "A2u (∥ c)", "relative_intensity": 72, "raman_active": false, "kinetic_energy": "F 70%, Ba 30%"}, {"frequency_cm-1": 187, "symmetry": "A1u", "relative_intensity": null, "raman_active": false, "kinetic_energy": "F 100%"}, {"frequency_cm-1": 189, "symmetry": "Eu (⊥ c)", "relative_intensity": 100, "raman_active": false, "kinetic_energy": "Ca 55%, F 43%", "motion": "stretches Ca–F"}, {"frequency_cm-1": 198, "symmetry": "A2u (∥ c)", "relative_intensity": 9, "raman_active": false, "kinetic_energy": "Ca 69%, Ba 17%", "motion": "stretches Ca–F"}, {"frequency_cm-1": 201, "symmetry": "Eg", "relative_intensity": null, "raman_active": true, "kinetic_energy": "F 94%"}, {"frequency_cm-1": 250, "symmetry": "Eu (⊥ c)", "relative_intensity": 6, "raman_active": false, "kinetic_energy": "F 96%"}, {"frequency_cm-1": 263, "symmetry": "Eu (⊥ c)", "relative_intensity": 18, "raman_active": false, "kinetic_energy": "F 92%"}, {"frequency_cm-1": 263, "symmetry": "B2g", "relative_intensity": null, "raman_active": true, "kinetic_energy": "F 100%"}, {"frequency_cm-1": 265, "symmetry": "Eg", "relative_intensity": null, "raman_active": true, "kinetic_energy": "F 100%"}, {"frequency_cm-1": 274, "symmetry": "A2u (∥ c)", "relative_intensity": 8, "raman_active": false, "kinetic_energy": "F 88%"}, {"frequency_cm-1": 283, "symmetry": "B1g", "relative_intensity": null, "raman_active": true, "kinetic_energy": "F 98%"}, {"frequency_cm-1": 314, "symmetry": "A1g", "relative_intensity": null, "raman_active": true, "kinetic_energy": "F 100%", "motion": "stretches Ca–F"}, {"frequency_cm-1": 327, "symmetry": "B2u", "relative_intensity": null, "raman_active": false, "kinetic_energy": "F 100%"}, {"frequency_cm-1": 337, "symmetry": "A1g", "relative_intensity": null, "raman_active": true, "kinetic_energy": "F 100%"}]}, "structure": {"cell": {"a": 6.019, "c": 11.979}, "sites": [["Ba", "2a", 0, 0, 0], ["Ba", "4d", 0, 0.5, 0.25], ["Ca", "2b", 0, 0, 0.5], ["F", "16m", 0.2343, 0.2343, 0.382]], "relaxed_in": "r²SCAN", "starting_structure": "a calculated one from the Alexandria database"}, "ground_state": {"method": "r²SCAN", "program": "dft", "energy_above_hull_meV_per_atom": 38, "magnetic_order": "none"}, "notes_on_the_results": {"notes": ["The Born charges, as means over directions and each element's atoms, are 2.58 for Ba, 2.41 for Ca and −1.27 for F."]}, "run_times": {"this_property": ["r²SCAN DFPT Γ-point phonons, permittivity and Born charges with their ground state (12 atoms, 75 k-points, further k-points of its own for the field's response): 36 s on 16 vCPUs (Intel Xeon)."]}}